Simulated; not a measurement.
{"formula": "GeSe2", "space_group": "Fdd2", "property": "Seebeck coefficient against doping and temperature", "of": {"carriers": "electrons"}, "method": {"name": "Boltzmann equation at a constant relaxation time, on HSE06's bands with spin–orbit coupling, as our own script fitted them to its levels and r²SCAN's", "program": "The DFT code and BoltzTraP2 26.3.1", "known_error": "In our only tests with gaps over 1 eV in r²SCAN, on three oxides and TiCoSb, whose gaps reach 2.2 eV, it fell short of all 14 measured coefficients, typically by a third. Our checks add no k-points between the lines that a note describes, so a value can occasionally be off by several times what they show, above all where many bands cross near an edge, as in a supercell."}, "notes": ["Each mass is that of one parabolic band with as many electrons and the same conductivity or Seebeck coefficient.", "The values without an axis are for grains of all orientations side by side.", "While one sign of carrier conducts, the coefficient depends on how the relaxation time changes with energy, and not on its length. The second set of values has scattering in proportion to the density of states, which in doped crystals missed measurements by more, nearly always falling short, and sometimes had the wrong sign.", "The highest power factor is sought among the dopings of 10¹⁷ to 10²¹ per cm³ that give the coefficient the carriers' own sign, and leave the Fermi level within 0.5 eV of the gap.", "Doping only moves the Fermi level in the static crystal's bands, which is crude at 10²¹ per cm³. Phonon drag and polarons are left out, and whether the crystal can be so doped or so heated isn't calculated.", "The remaining notes are on the crystal's structure and ground state.", "The gap in r²SCAN+rVV10 is typically 20 to 30% too narrow, by our tests."], "caution": "The crystal's structure or ground state is in some doubt; see the notes after the results.", "values": {"net_doping_per_cm3": [1e+18, 1e+19, 1e+20, 1e+21], "seebeck_coefficient_microvolt_per_K": {"300 K": [-594, -397, -203, -35], "600 K": [-654, -456, -257, -75], "900 K": [-690, -492, -293, -107]}, "seebeck_coefficient_with_scattering_by_density_of_states_microvolt_per_K": {"300 K": [-571, -375, -194, -15], "600 K": [-637, -439, -241, -38], "900 K": [-663, -465, -265, -63]}, "seebeck_coefficient_by_axis_microvolt_per_K": {"a": {"300 K": [-595, -397, -200, -42], "600 K": [-658, -459, -261, -89], "900 K": [-700, -502, -304, -123]}, "b": {"300 K": [null, -394, -201, null], "600 K": [-643, -444, -244, -51], "900 K": [-670, -472, -273, -80]}, "c": {"300 K": [-598, -401, -210, -36], "600 K": [-664, -466, -267, -73], "900 K": [-696, -497, -298, -102]}}, "conductivity_over_relaxation_time_1e18_per_ohm_m_s": {"300 K": [0.019, 0.19, 1.9, 18], "600 K": [0.019, 0.19, 1.9, 18], "900 K": [0.019, 0.19, 1.8, 17]}, "conductivity_over_relaxation_time_by_axis_1e18_per_ohm_m_s": {"a": {"300 K": [0.024, 0.24, 2.4, 24], "600 K": [0.025, 0.25, 2.5, 24], "900 K": [0.024, 0.24, 2.4, 24]}, "b": {"300 K": [null, 0.2, 2.0, null], "600 K": [0.019, 0.19, 1.9, 14], "900 K": [0.017, 0.17, 1.7, 13]}, "c": {"300 K": [0.013, 0.13, 1.4, 16], "600 K": [0.014, 0.15, 1.5, 15], "900 K": [0.014, 0.14, 1.4, 13]}}, "fermi_level_above_the_conduction_band_bottom_eV": {"300 K": [-0.11, -0.05, 0.02, 0.2], "600 K": [-0.28, -0.16, -0.03, 0.19], "900 K": [-0.46, -0.28, -0.09, 0.17]}, "conductivity_mass_in_electron_masses": {"300 K": [1.5, 1.5, 1.5, 1.5], "600 K": [1.5, 1.5, 1.5, 1.6], "900 K": [1.5, 1.5, 1.5, 1.7]}, "seebeck_mass_in_electron_masses": {"300 K": [2.2, 2.2, 2.1, 1.2], "600 K": [1.7, 1.7, 1.7, 1.3], "900 K": [1.5, 1.5, 1.5, 1.3]}, "highest_power_factor_over_relaxation_time_1e10_W_per_m_K2_s": {"300 K": 8.3, "600 K": 15, "900 K": 22}, "doping_at_that_power_factor_per_cm3": {"300 K": 2e+20, "600 K": 3e+20, "900 K": 4e+20}, "seebeck_coefficient_at_that_power_factor_microvolt_per_K": {"300 K": -161, "600 K": -171, "900 K": -173}, "gap_of_these_bands_eV": 2.42}, "structure": {"cell": {"a": 12.382, "b": 23.671, "c": 7.163}, "sites": [["Ge", "8a", 0, 0, 0], ["Ge", "16b", 0.1235, 0.1383, -0.0163], ["Se", "16b", 0.0484, 0.0746, 0.2051], ["Se", "16b", 0.0579, 0.1288, 0.6748], ["Se", "16b", 0.0866, 0.2306, 0.0891]], "relaxed_in": "r²SCAN+rVV10", "starting_structure": "a calculated one from the Materials Project"}, "ground_state": {"method": "r²SCAN+rVV10", "program": "dft", "energy_above_hull_meV_per_atom": 11, "magnetic_order": "none"}, "notes_on_the_results": {"notes": ["The bands are r²SCAN's, corrected by a fit to HSE06's own levels at 36 k-points. Near the edges the fit misses a point that is left out of it by about 7 meV, on average.", "The bands have a gap of 2.42 eV, against a gap of 1.84 eV in r²SCAN with spin–orbit coupling.", "Within 0.3 eV of their bottom, the conduction bands have minima at a point near k = (0, 0.37, 0.17) (4 valleys, with one spin), at Γ (one valley, with one spin, 0.02 eV higher) and at Γ (one valley, 0.22 eV higher). Here k is in the reciprocal axes of the conventional cell. Valleys with a barrier of under 15 meV between them count as one. Where the coupling parts the spins, a valley that is named for a point may lie beside it. Where two bands cross, the interpolation can make the crossing look like a valley.", "The sums count the calculated bands' states within 1.2 eV of the band edges, with BoltzTraP2's limit on the Fermi function's argument (fd._FD_XMAX) set to 60. For the second set, our script finds the mean squared velocity at each energy in bins of 0.005 meV, on up to eight randomly shifted k-meshes.", "BoltzTraP2 interpolated the bands from 259 k-points that symmetry leaves distinct, and misses further points near the edges by about 2 meV. The crystal's lattice planes lie up to 11.8 Å apart, so each k-point near a band edge was put on a line of 12 across the zone, at right angles to those planes. As a check, the sums were repeated with lines of half as many, and with a Fourier series that is smoother from one line to the next, each time with other random shifts. That changes the given tables of Seebeck coefficients and conductivities by 5% or less, with a coefficient's size taken as at least 86 μV/K and at most 500. Any that it changes by over 5%, or doesn't give, is null, as is an axis's coefficient wherever its conductivity is. So is any mass or power factor that rests on one, or itself changes by over 10%, or whose best doping isn't settled.", "The remaining notes are on the crystal's structure and ground state.", "The crystal lies 11 meV per atom above another structure of this formula, one from the Materials Project in space group I-42d."]}, "run_times": {"this_property": ["r²SCAN single point, 2 runs (18 atoms): 23 s (21 k-points) and 60 s (81 k-points) on 4 vCPUs (Intel Xeon 6975P-C).", "r²SCAN single point with band energies, 4 runs (18 atoms, 21 k-points): from 23 s (bands at 10 k-points) to 74 s (bands at 20 k-points) on 4 vCPUs, summing to 3.2 min.", "r²SCAN+SOC single point with band energies, 10 runs (18 atoms, 21 k-points): from 31 s (bands at 9 k-points) to 4.4 min (bands at 54 k-points) on 16 vCPUs, summing to 16 min.", "Gaussian-process model of a hybrid's correction to the bands, 3 runs: 2 to 3 s each on 4 vCPUs (AMD EPYC), summing to 7 s.", "HSE06+SOC single point with band energies, 5 runs (18 atoms, 15 k-points, bands at 6 k-points, light settings): 13 to 22 min each on 8 vCPUs (AMD EPYC), summing to 92 min.", "BoltzTraP2, band interpolation and Boltzmann transport, 3 runs (18 atoms, 36 bands): from 22 s to 32 s (both of those: 259 irreducible k-points) on 4 vCPUs (AMD EPYC), summing to 82 s.", "BoltzTraP2, band interpolation and search for valleys (18 atoms, 36 bands, 104 irreducible k-points): 5 s on 4 vCPUs (AMD EPYC).", "Together these used 17 vCPU-hours."]}}